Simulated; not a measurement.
{"formula": "ScFeZn4", "space_group": "F-43m", "property": "optical response and colour of a metal", "method": {"name": "r²SCAN", "program": "dft", "known_error": "In our tests on 21 metals, its reflectance near 633 nm missed the measured one by 4 percentage points in the median, but by 19 to 28 in copper, TiN and AuAl₂, and in an earlier test by 38 in VN."}, "notes": ["The spectrum is that of independent particles, without local fields or spin–orbit coupling. The free electrons' damping isn't calculated, but taken as 0.1 eV. The transitions between bands are smeared by 0.1 eV, and their lifetimes, which would smooth peaks and dips, are left out.", "A reflectance is a flat surface's at normal incidence, and the colour is that of its mirror reflection in daylight. They and ε are means over polarisations. The film is free-standing and has that mean ε, and the sunlight is AM1.5G. The sphere is far smaller than the wavelength, and a value for a range is a mean over photon energy.", "These are the figures of the magnetic order that is given, and can change much with that order. The plasma energy and colour can be far off if the moments are false. Its magnetic order, with its orbitals, has less symmetry than the structure, and so adds to any difference between polarisations. Domains, or warmth, would average that part out.", "The lowest plasmon is taken as the first energy at which ε₁ rises through zero with an ε₂ under 2, or under 5 if that zero is sharp. The strongest peak of energy loss can lie far higher. Over 8 eV ε₁ often grazes zero, so the plasmon can be many eV wide, and another zero could have counted. Its energy hasn't been tested against measurement.", "The remaining notes are on the crystal's structure and ground state.", "r²SCAN puts the magnetic metals Cr, Fe and Co too low in energy beside many of their compounds, so one that has been made can seem unstable, most of all where that element is among its competing phases.", "r²SCAN can give a metal moments that are too large, or that the real one lacks, and can choose the wrong order."], "caution": "The crystal's structure or ground state is in some doubt; see the notes after the results.", "structure": {"cell": {"a": 7.074}, "sites": [["Sc", "4a", 0, 0, 0], ["Fe", "4c", 0.25, 0.25, 0.25], ["Zn", "16e", 0.6245, 0.6245, 0.6245]], "relaxed_in": "r²SCAN", "starting_structure": "a calculated one from the Alexandria database"}, "values": {"unscreened_plasma_energy_of_free_electrons_eV": 2.25, "polarisation_of_plasmon_and_onset": "in the direction in which the crystal conducts best", "lowest_plasmon_eV": 13.42, "interband_onset_eV": null, "reflectance_percent": {"450 nm": 54, "550 nm": 54, "633 nm": 58, "650 nm": 59}, "permittivity_at_633_nm": {"ε1": -2.6, "ε2": 22}, "interband_ε2": {"0.5 eV": 67, "0.75 eV": 34, "1 eV": 50, "1.25 eV": 36, "1.5 eV": 34, "2 eV": 21, "3 eV": 16, "5 eV": 11}, "plasmonic_quality_−ε1/ε2_at_633_nm": 0.12, "colour_CIELAB": {"L*": 79, "a*": 1, "b*": 1, "C*": 1}, "sunlight_absorbed_by_an_opaque_piece_percent": 41, "daylight_through_a_10_nm_film_percent": 21, "width_of_hyperbolic_range_eV": null, "absorption_of_a_small_sphere_in_water_um2_per_um3": {"400 to 700 nm": 14, "700 to 1350 nm": 4.0}, "mean_interband_ε2_from_800_to_2500_nm": 42}, "ground_state": {"method": "r²SCAN", "program": "dft", "energy_above_hull_meV_per_atom": 102, "magnetic_order": "antiferromagnetic", "kind_of_order_is_decided_in_this_method": false}, "notes_on_the_results": {"notes": ["The free electrons' plasma energy is 2.25 eV (2.5 at 55° from b, 2.1 at 43° from a and 2.1 at 36° from b). The plasmon is given for light polarised in the direction in which the crystal conducts best. That polarisation's ε₁ first rises through zero at 0.76 eV, but with an ε₂ of 38 that is too damped to count as a plasmon. The lowest zero that is sharp, or has little loss, is the plasmon at 13.42 eV.", "For light polarised in the direction in which the crystal conducts best, the ε₂ of the transitions between bands is already over 1 at 0.3 eV, the lowest energy that is looked at, so no onset is given. A clear window, in which it stays under 1 just above the plasmon, is looked for only where the plasmon lies under 5 eV.", "At 633 nm, depending on the polarisation, the reflectance runs from 56 to 60%, a contrast of 3 points by the unrounded values.", "The absorption of a small sphere of it in water has no strong, clear peak between 0.5 and 5 eV, but rises to 50 μm² per μm³ by 5 eV. The sphere's plasmon needs ε₁ near −3.5 and a small ε₂.", "From 0.3 eV, the lowest energy that is looked at, to 0.76 eV, ε₁ is negative for one polarisation and positive for another, and that is the widest of several such stretches. But to count as hyperbolic it has to be larger in size than ε₂ in both, and no such range is 0.05 eV wide. Within that stretch it comes nearest at 0.68 eV, where ε is −14 + 49i at 55° from c and 11 + 36i at 45° from c.", "The order of its spins splits polarisations that the structure makes alike, so its contrast between polarisations and any hyperbolic range may owe something to that order, and aren't given as values.", "The remaining notes are on the crystal's structure and ground state.", "The magnetic order is undecided, since the lowest states are too close to rank with confidence."]}, "run_times": {"this_property": ["r²SCAN single point with independent-particle optics (12 atoms, 512 k-points, 151 bands, k·p interpolation between the k-points, spin-polarised): 50 s on 16 vCPUs (AMD EPYC)."]}}